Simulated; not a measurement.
{"fragment": "CpH", "formula": "C5H6", "abbreviations": {"CpH": "cyclopentadiene, C5H6"}, "face": "NiAl(100)", "about": "Part of a network of reactions for the thermal atomic layer deposition of NiAl on itself. The slab was cut from the crystal at rev-vdW-DF2's lattice (a = 2.881 Å), and is 8.6 Å thick, with its lowest 57% of atoms held and Al outermost. In rev-vdW-DF2 its surface energy is 26% above that of the lowest face that was tried, (110), at chemical potentials midway between those of the film's equilibria with its two neighbouring solids. In rev-vdW-DF2's tests of this slab with Cl, CO and an adatom, a finer k-mesh than the energies' moved an energy of adsorption by up to 0.02 eV (1.4%), a wider cell (where the site was the same) by 0.007 eV (0.4%), and more held layers by 0.03 eV (1.9%), where the percentages are of those energies' mean size.", "method": "Plane-wave PAW DFT. rev-vdW-DF2 made the structures and vibrations, from starts that learned potentials proposed, and r²SCAN+rVV10, optB88-vdW and RPBE are single points on those structures. optB88-vdW is close kin to rev-vdW-DF2, so their agreement shows little, and RPBE has no dispersion, so it binds large fragments too weakly. A star marks what is adsorbed. Each fragment is alone in its cell on a clean face, where a film that grows is crowded and rough. Energies are electronic, with no zero-point energy unless they say so. The slab is Al48Ni36, with its lowest 48 atoms held, in a cell of 1.00 nm² by 25 Å, with a dipole correction. Its k-mesh is 2×2 shifted for structures and 3×3 shifted for energies, which are extrapolated from a Gaussian smearing of 0.2 eV. Each energy had a search for lower electronic states. rev-vdW-DF2's also tested for a magnet, and the other methods have spin only where it found one. Free molecules and solids were relaxed in rev-vdW-DF2 too, in cells and meshes of their own, and each method has one cutoff for them and the slab. Atoms count as bonded within 1.22 times the sum of their covalent radii plus 0.1 Å, and hollows of different stacking aren't told apart. Wavenumbers are with the slab held still, so by the reduced mass the stretch of a bond to one of its atoms is too low, by up to about half where that atom is much the lighter.", "search": "The learned potential PET-MAD relaxed 112 starts, which were made by docking it at random sites. It then tried 96 changes to the lowest. Another learned potential relaxed 144 more starts. DFT relaxed 2 of the proposed structures.", "known_errors": ["Against 9 binding energies of H, O and small molecules on Ru, Rh and Ir, derived from measurements, the mean absolute error was 0.33 eV (29% of the mean size) in rev-vdW-DF2, 0.49 (43%) in r²SCAN+rVV10, 0.33 (29%) in optB88-vdW and 0.29 (25%) in RPBE. In rev-vdW-DF2, all of them were too strong. RPBE's error is mostly that of NH₃ and two alkanes, which it binds too weakly or not at all. In rev-vdW-DF2, 7 differences between them of over 0.2 eV (0.61 on average) were 25% off, and 100% had the right sign. So rev-vdW-DF2 missed our pass mark (0.2 eV and 25%, with differences under 50% off and 85% right in sign). Trends between faces are barely tested. No measured case had a halogen, a precursor or a large ligand, or was on Mo or a compound.", "A random 75 early fragments were searched again, about three times as hard and from another seed. In rev-vdW-DF2 that found a state over 0.1 eV lower (3% of a mean formation energy) in 6 of them, by at most 0.8 eV. The larger ones among them had had about 50 to 65 starts on PET-MAD, where later ones have 112."], "first_starts_that_became_something_else_on_PET-MAD": {"cyclo[CCHCH2CHCH]* + H*": 1}, "adsorption_energy_eV": {"reaction": "CpH(g) → CpH*", "rev-vdW-DF2": -2.69, "r²SCAN+rVV10": -2.81, "optB88-vdW": -2.77, "RPBE": -1.6, "range": "1.21 eV, 49% of their mean size (0.12 eV without RPBE)", "signs": "agree"}, "formation_energy_eV": {"reaction": "5 CH4(g) → CpH* + 7 H2(g)", "rev-vdW-DF2": 3.31, "r²SCAN+rVV10": 3.95, "optB88-vdW": 3.2, "RPBE": 4.9, "range": "1.70 eV, 44% of their mean size (0.75 eV without RPBE)", "signs": "agree"}, "desorption": {"about": "Whole, by detailed balance with an ideal gas, assuming that every collision sticks with no barrier, on 15 sites a nm². It may react sooner. The adsorbate's atoms vibrate harmonically on a rigid slab, with imaginary modes and those under 50 cm⁻¹ raised to that, which understates the entropy of what is loosely bound.", "°C": [200, 300, 400], "rev-vdW-DF2_zero_point_change_on_adsorbing_eV": -0.0, "free_energy_of_adsorption_at_10_Pa_eV": {"rev-vdW-DF2": [-1.3, -1.0, -0.71], "r²SCAN+rVV10": [-1.41, -1.12, -0.83], "optB88-vdW": [-1.37, -1.08, -0.79], "RPBE": [-0.2, 0.09, 0.39]}, "log10_rate_constant_per_s": {"rev-vdW-DF2": [-9.8, -4.8, -1.4], "r²SCAN+rVV10": [-11.1, -5.9, -2.3], "optB88-vdW": [-10.6, -5.5, -2.0], "RPBE": [1.9, 4.8, 6.8], "range": [13.0, 10.7, 9.1], "range_without_RPBE": [1.3, 1.1, 0.9]}}, "in_rev-vdW-DF2": {"bonded": "C to 1 Al (×4)", "bonds_to_the_slab_Å": {"C1–Al(s)": [2.03], "C3–Al(s)": [2.03], "C5–Al(s)": [2.03], "C10–Al(s)": [2.03]}, "own_bonds_Å": {"C1–C3": 1.57, "C3–C5": 1.56, "C5–C7": 1.53, "C1–C10": 1.56, "C7–C10": 1.53}, "bader_charge_e": -2.53, "bader_charges_e": {"C1": -0.62, "C3": -0.62, "C5": -0.6, "C7": 0.04, "C10": -0.6}, "work_function_eV": {"clean": 4.22, "with_it": 4.32}, "largest_move_of_a_slab_atom_Å": 0.13, "wavenumbers_cm-1": "155 169 200 283 388 426 523 538 660 664 793 843 868 896 935 940 988 989 1006 1018 1108 1143 1145 1190 1217 1245 1429 2854 2900 2901 2921 2939 2944", "poses_and_their_eV_above_it_on_the_structures_mesh": [["C to 1 Al (×4)", 0.0], ["C to 1 Al (×4)", 0.36]], "structure_Å": "C1 0.00 0.00 1.89; H2 -0.02 -0.71 2.74; C3 -1.31 0.87 1.89; H4 -1.95 0.58 2.74; C5 -0.82 2.34 2.02; H6 -1.54 2.97 2.57; C7 0.55 2.23 2.71; H8 1.16 3.15 2.63; H9 0.41 2.03 3.80; C10 1.17 1.02 2.02; H11 2.03 0.59 2.57; Al(s) 0.15 -0.96 0.11; Al(s) -2.25 0.64 0.11; Al(s) -0.67 3.02 0.11; Al(s) 1.74 1.41 0.11"}, "run_times": ["a search for a fragment's poses with the learned potential PET-MAD (95 atoms): 397 s on 16 vCPUs (AMD EPYC).", "relaxations with a learned potential, and not DFT (95 atoms): 13 s on one shared H100.", "rev-vdW-DF2 relaxation of a slab, 3 runs (84 to 95 atoms): 53 to 143 s each on 16 vCPUs (AMD EPYC, Intel Xeon).", "rev-vdW-DF2 single point on a slab, with a search for lower electronic states, 3 runs (84 to 95 atoms): 25 to 516 s each on 16 vCPUs (AMD EPYC, Intel Xeon).", "r²SCAN+rVV10 single point on a slab, with a search for lower electronic states, 2 runs (84 to 95 atoms): 117 to 214 s each on 16 vCPUs (AMD EPYC, Intel Xeon).", "optB88-vdW single point on a slab, with a search for lower electronic states, 2 runs (84 to 95 atoms): 37 to 84 s each on 16 vCPUs (AMD EPYC, Intel Xeon).", "RPBE single point on a slab, with a search for lower electronic states, 2 runs (84 to 95 atoms): 44 to 58 s each on 16 vCPUs (AMD EPYC, Intel Xeon).", "rev-vdW-DF2 force constants of an adsorbate by finite differences in the DFT code, 2 runs (95 atoms): 708 to 765 s each on 16 vCPUs (AMD EPYC, Intel Xeon)."]}